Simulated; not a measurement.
{"formula": "Y3Al5O12", "space_group": "Ia-3d", "property": "point defect", "of": {"defect": "Cu on Y's site"}, "method": {"name": "DD-RSH-CAM supercell at one k-point, with the atoms relaxed from where r²SCAN left them after a search in PBEsol, and corrected for its size, with r²SCAN's changes of energy in a larger supercell of 160 atoms", "program": "VASP 6.6.1, with our DFT code for the band gap and the permittivities, and pydefect 0.10.1 for the correction", "known_error": "Only four levels of V to Ni in semiconductors were checked, which were 0.5 eV from measured ones on average and up to 1.2; those tests had no larger supercell and no relaxation in the hybrid. This method failed a later check on 3d metals on a host atom's site, though it would have passed without the cases in Ge. It missed 4 of 13 measured levels, and we allowed at most a fifth. With each missed one put at a band edge, it was off by 27% of the gap on average, and a guess of mid-gap by 28%. That leaves out 32 more, which it hadn't settled or hadn't been run for. Of the 8 in hosts other than Ge it missed 1, and was off by 19%, against that guess's 23%."}, "notes": ["Each charge's spin was chosen at a k-point that splits degenerate levels, and in PBEsol unless another came close there, so a higher one may be the true one. Only the nearest neighbours are listed, so longer bonds may be left out.", "In our tests on nine oxides of Zn, Cd or main-group metals, DD-RSH-CAM's gap was always wider than the measured one, by 0.7 eV on average. So this gap may be too wide, and levels may lie nearer one edge or both than is given.", "The remaining notes are on the crystal's structure and ground state.", "The gap in r²SCAN is typically 20 to 30% too narrow, by our tests."], "caution": "Some of these results are doubtful; see the notes after them.", "values": {"host_band_gap_eV": 8.15, "stable_charges": null, "transition_levels": [{"charges": "+4/+3", "above_valence_band_eV": null, "below_conduction_band_eV": null}, {"charges": "+3/+1", "above_valence_band_eV": null, "below_conduction_band_eV": null}, {"charges": "+1/-1", "above_valence_band_eV": null, "below_conduction_band_eV": null}, {"charges": "-1/-2", "above_valence_band_eV": 5.98, "below_conduction_band_eV": 2.17}], "capture_of_a_carrier": {"charge_before": -2, "captures": "hole", "zero_phonon_line_eV": 5.98, "relaxation_energy_eV": 1.34, "mean_phonon_energy_meV": 64, "huang_rhys_factor": null, "classical_barrier_to_nonradiative_capture_eV": 4.01, "emission_peak_if_radiative_eV": 4.64, "emission_width_at_300_K_eV": 0.75}}, "structure": {"cell": {"a": 12.01}, "sites": [["Y", "24c", 0.125, 0, 0.25], ["Al", "16a", 0, 0, 0], ["Al", "24d", 0.375, 0, 0.25], ["O", "96h", 0.0307, 0.0504, 0.6489]], "relaxed_in": "r²SCAN", "starting_structure": "a measured one from the Crystallography Open Database"}, "ground_state": {"method": "r²SCAN", "program": "our DFT code", "energy_above_hull_meV_per_atom": 0, "magnetic_order": "none"}, "notes_on_the_results": {"notes": ["Charges from +4 to −4 were calculated, in a supercell of 80 atoms whose images lie 10.4 Å apart. There, at one mean-value k-point, away from Γ, VASP relaxed 53 defect structures with PBEsol, and then, with r²SCAN, the best at each charge that the defect held. A relaxation stops, often at its first step in the second functional, once it is predicted to gain under 4 meV more in the first or 8 meV in the second, and that gain is counted. One that runs out of steps may have up to 50 meV left. The size correction (after Kumagai and Oba) uses a static permittivity of 11.1.", "VASP then relaxed the perfect cell and seven of the defect's structures in DD-RSH-CAM, on the same lattice. The perfect cell's atoms moved by up to 0.02 Å, which gained 0.06 eV, and the defect's structures were given the same moves beforehand. The valence-band top is the perfect cell's highest level, moved by r²SCAN's step from its k-point to the true top. The gap of 8.15 eV is DD-RSH-CAM's by our DFT code on r²SCAN's structure, plus the 0.04 eV by which relaxing widened it at the cell's k-point. DD-RSH-CAM's share of exact exchange falls from 100% at short range to 29% at long range, which is the inverse of the crystal's electronic permittivity, and is half way between at 0.3 Å.", "The study in r²SCAN has these doubts. At a charge of +1, but for the move of the valence-band top to HSE06's, holes are bound hardly more deeply than in the perfect crystal, if at all, and may lie on the host. So that charge isn't counted. The closed shell at a charge of +2 came out unstable beside a stable open one, from whose structure it wasn't started. So a lower form or spin of it may have been missed, and its energy and levels aren't settled. Whether a charge more positive than 0 is stable isn't known, since that turns on an energy that this method can't give. The hybrid started only from its structures, so a level beside a charge of +2 and +1 isn't settled here either.", "At a charge of 0 it was run only without spin, between two states that have spin. So a lower state there may have been missed, and the level that skips it isn't settled.", "With r²SCAN, VASP also relaxed the states that are stable or nearly so in a larger supercell, of 160 atoms whose images lie 12.0 Å apart, and corrected them likewise. That changed their energies by −0.12 eV at +3, −0.01 eV at +2, −0.02 eV at +1, +0.03 eV at 0, 0.00 eV at −1 and −0.04 eV at −2. DD-RSH-CAM wasn't run in that cell, and its energies at those charges are given the same changes.", "As the Fermi level rises through the gap, the defect's charge seems to go from +4 to +3, then +1, then −1, then −2. (+4/+3) isn't settled, and came out 0.50 eV above the valence-band top and 7.65 eV below the conduction-band bottom. (+3/+1) isn't settled, and came out 1.17 eV above the valence-band top and 6.97 eV below the conduction-band bottom. It takes more than one electron at once (negative U), and there the charge +2 lies 1.44 eV higher. (+1/−1) isn't settled, and came out 2.53 eV above the valence-band top and 5.61 eV below the conduction-band bottom. It takes more than one electron at once (negative U), and there the charge 0 lies 1.53 eV higher. (−1/−2) lies 5.98 eV above the valence-band top and 2.17 eV below the conduction-band bottom.", "Counting from the valence-band top, the study from r²SCAN's energies, in HSE06's gap of 6.3 eV, has (+3/+1) at 0.26 eV; (+1/0) at 1.18 eV; (0/−1) at 1.67 eV; (−1/−2) at 4.08 eV. That puts (+3/+1) 5.99 eV, (+1/0) 5.08 eV, (0/−1) 4.58 eV and (−1/−2) 2.18 eV below HSE06's conduction-band bottom. Not all of that study's levels are settled.", "At a charge of −2, it has 8 O at 2.35 to 2.65 Å, where Y had 8 O at 2.30 to 2.45 Å. At a charge of −1, with one unpaired electron and 86% of the atoms' spin on one Cu, it has 4 O at 1.95 to 2.10 Å, where Y had 8 O at 2.30 to 2.45 Å (of which 4 O are now 2.88 to 3.12 Å away), and lies 0.7 Å off the site. At a charge of +1, with one unpaired electron and 86% of the atoms' spin on one Cu and two O, it has 4 O at 1.90 to 2.04 Å, where Y had 8 O at 2.30 to 2.45 Å (of which 4 O are now 3.03 to 3.18 Å away), and lies 0.9 Å off the site. At a charge of +3, with one unpaired electron and 87% of the atoms' spin on one Cu and two O, it has 5 O at 1.96 to 2.26 Å, where Y had 8 O at 2.30 to 2.45 Å (of which 3 O are now 2.79 to 3.22 Å away), and lies 0.8 Å off the site, and one O atom has moved 1.0 Å off its site, and two O have formed a bond of 1.45 Å. At a charge of +4, with two unpaired electrons and 86% of the atoms' spin on one Cu and three O, it has 6 O at 1.91 to 2.49 Å, where Y had 8 O at 2.30 to 2.45 Å (of which 2 O are now 2.73 to 3.22 Å away), and lies 0.7 Å off the site, and one O atom has moved 1.5 Å towards the defect's site, and two O have formed a bond of 1.46 Å.", "The defect's own relaxation in DD-RSH-CAM gained 1.34 eV at +4, 0.97 eV at +3, 0.29 eV at +2, 1.65 eV at +1, 0.14 eV at 0, 0.02 eV at −1 and 0.14 eV at −2.", "At a charge of −2 the defect can capture a hole from the valence-band top, which frees 5.98 eV. The atoms then move, by 5.9 amu^½ Å in mass-weighted distance, and give 1.34 eV to phonons, so the emission peaks at 4.64 eV. Of that relaxation, 0.47 eV is the correction for the cell's size, mostly for the ions' polarisation beyond it. The motion and its forces are only those within the cell. By the forces that set off that motion, the phonons' mean energy is 64 meV, and so the Huang–Rhys factor is 21. That makes the band 0.69 eV wide at half its height in the cold, and 0.75 eV at 300 K. The two states' parabolas cross 4.0 eV up, which is the classical barrier to capture without light. Any error in DD-RSH-CAM's gap passes into these energies. Stiff modes rule the phonons' mean energy, and far softer ones the atoms' motion, so that Huang–Rhys factor can't be trusted. This isn't the light of a transition within Cu's own d or f shells, which wasn't calculated. This hybrid's light wasn't checked against measurement.", "At a charge of 0 at least one starting structure didn't settle, or rearranged the whole cell, and is left out. Where Cu has a partly filled d or f shell, its levels are less sure, since its starting structures and spins come from semilocal functionals, and a hybrid too can misplace such a shell.", "In r²SCAN another spin lay about as low at a charge of +3 and 0. The hybrid may not have been run with that spin, so such a charge may be more stable than it seems here.", "This defect has no settled list of stable charges in r²SCAN, HSE06 or DD-RSH-CAM, so the functionals aren't compared on those, or on whether it has donor or acceptor levels. Of the levels that can be compared, (−1/−2) differs most: r²SCAN, HSE06 and DD-RSH-CAM put it 65%, 63% and 73% of the way up their gaps, and differ by 10% of the gap. Levels that aren't settled in HSE06 or DD-RSH-CAM are left out of this comparison, and the functionals may differ more on those. These results aren't independent: each hybrid starts from r²SCAN's structures and spins and tries no other charge, and r²SCAN takes HSE06's band edges.", "Across a series of dopants on Y's site in this crystal, r²SCAN, HSE06 and DD-RSH-CAM agree on the trend of the levels that all three give as values. Among 6 dopants, 28 pairs of those levels have the same charges and lie at least 5% of the gap apart in some functional, and all three put 28 of these pairs in the same order. That leaves out any level that one of them doesn't settle, on which they may agree less. On whether a dopant can turn positive, negative, both or neither anywhere in the gap, they agree for 5 of the 6 whose stable charges all three give."]}, "run_times": {"this_property": ["Our DFT code, r²SCAN DFPT permittivity and Born charges with their ground state (80 atoms, 3×3×3 k-mesh, further k-points of its own for the field's response): 52 s on 16 vCPUs (Intel Xeon).", "Our DFT code, RPA@r²SCAN dielectric matrix at one q-point with its ground state (80 atoms, 1 k-point, 3,614 empty bands, 100 eV screening cutoff): 3.1 min on 16 vCPUs (AMD EPYC).", "Our DFT code, DD-RSH-CAM single point (80 atoms, 2×2×2 k-mesh): 2.1 min on 16 vCPUs (AMD EPYC).", "Our DFT code, DD-RSH-CAM's screened stand-in single point with band energies (80 atoms, 2×2×2 k-mesh, bands at 1 k-point): 2.2 min on 32 vCPUs (AMD EPYC).", "Our DFT code, r²SCAN single point (80 atoms, 3×3×3 k-mesh): 9 s on 16 vCPUs (AMD EPYC).", "Our DFT code, HSE06 single point with band energies (80 atoms, 2×2×2 k-mesh, bands at 1 k-point): 2.5 min on 32 vCPUs (AMD EPYC).", "Our DFT code, r²SCAN single point with band energies (80 atoms, 3×3×3 k-mesh, bands at 4 k-points): 14 s on 16 vCPUs (AMD EPYC).", "Our DFT code, r²SCAN DFPT Γ-point phonons, permittivity and Born charges with their ground state (80 atoms, 3×3×3 k-mesh, further k-points of its own for the field's response): 4.8 min on 16 vCPUs (AMD EPYC).", "pydefect, finite-size charge corrections, 66 runs: 1 to 3 s each on 4 vCPUs, summing to 2.3 min.", "Its runs, timed or not, include those on the perfect crystal, and the semilocal search for the defect's structures."]}}